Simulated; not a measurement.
{"formula": "CeHg3Se2F6", "space_group": "C2/m", "property": "refractive index and optical absorption", "method": {"name": "r²SCAN+rVV10 by independent particles, moved to HSE06's gap, without excitons, local fields, phonons or spin–orbit coupling", "program": "dft", "known_error": "In our tests on 54 crystals with direct gaps over 1.2 eV, it missed the refractive index measured below the gap by 3% on average, while Abbe numbers were about a quarter too high, and absorption near the edge was often only half the measured."}, "notes": ["If p, d or f levels of Hg form a band edge, spin–orbit coupling mixes them, which can brighten a weak or forbidden transition, though not one that parity forbids. r²SCAN+rVV10 misplaces the f levels of Ce, so the transitions from or to them are unreliable.", "The onsets share the error of HSE06's gap. In our three tests on gaps that end in an empty f level, HSE06 without spin–orbit coupling lay 0 to 1.1 eV above the measured optical gap.", "Coordinates of k are in the reciprocal axes of the conventional cell.", "The remaining notes are on the crystal's structure and ground state.", "The gap of a halide in r²SCAN+rVV10 is typically 25 to 35% too narrow, by our tests."], "caution": "Some of these results are doubtful; see the notes after them.", "values": {"refractive_index_at_long_wavelengths": 2.23, "electronic_permittivity": 4.96, "refractive_index_at_589_nm": 2.35, "refractive_index_at_589_nm_by_polarisation": {"along c": 2.17, "perpendicular to the bc plane": 2.41, "along b": 2.48}, "birefringence_at_long_wavelengths": 0.261, "birefringence_at_589_nm": 0.31, "abbe_number": null, "onset_of_direct_absorption_at_1_per_μm_eV": 2.78, "onset_above_band_gap_eV": 0.29, "onset_of_direct_absorption_at_10_per_μm_eV": 3.51, "direct_absorption_at_589_nm_per_μm": 0, "efficiency_of_an_ideal_solar_cell_0.5_μm_thick_by_direct_absorption_percent": 7.2}, "structure": {"cell": {"a": 13.074, "b": 8.156, "c": 4.071, "beta": 92.66}, "sites": [["Ce", "2a", 0, 0, 0], ["Hg", "2d", 0, 0.5, 0.5], ["Hg", "4f", 0.25, 0.25, 0.5], ["Se", "4i", 0.3241, 0, 0.241], ["F", "4i", 0.0949, 0, 0.538], ["F", "8j", 0.1012, 0.2127, 1.0518]], "relaxed_in": "r²SCAN+rVV10", "starting_structure": "a calculated one from the Alexandria database"}, "ground_state": {"method": "r²SCAN+rVV10", "program": "dft", "energy_above_hull_meV_per_atom": 6, "magnetic_order": "none"}, "notes_on_the_results": {"notes": ["Every transition is moved up by 1.00 eV, which makes the least direct gap 2.59 eV, as in HSE06. The band gap in HSE06 is 2.49 eV, and without phonons nothing is absorbed between the two.", "The transition across r²SCAN+rVV10's least direct gap, at the zone-boundary point k = (0.5, 0.5, 0), is forbidden or nearly so: its Kane energy 2|p|²/m is under 0.01 eV. The first transition at that point whose mean Kane energy is 1 eV or more lies 1.93 eV higher.", "The polarisations' onsets lie close together: their spread, from where one reaches 1 per μm to where all do, is 0.07 eV.", "Up to 10 eV, the mean ε₂, smoothed by 0.1 eV, has peaks of 2.7 at 4.1 eV, 13 at 5.6 eV, 3.7 at 7.4 eV and 3.4 at 8.9 eV.", "The mean index rises by 0.1252 from 656 to 486 nm, for an Abbe number of 10.8, which doesn't count, since the crystal absorbs at or near those wavelengths.", "Sunlight (AM1.5G) offers 6.3 mA/cm² above the band gap of 2.49 eV, of which a film 500 nm thick on a mirror, with no reflection at its front, absorbs 3.6 by direct transitions. With only the radiative loss of a perfect absorber with that gap, a film's efficiency would be 7.2%.", "Spin–orbit coupling, which is left out, narrows the least direct gap by 0.10 eV, and may move the onsets by as much.", "The remaining notes are on the crystal's structure and ground state.", "The crystal's relaxation moved far from the starting structure.", "The crystal's strongest bonds, judged by their lengths, formed layers before its relaxation, and now form a three-dimensional network.", "The crystal lies 6 meV per atom above another structure of this formula, one from our own calculations in space group P321."]}, "run_times": {"this_property": ["HSE06 single point with band energies (12 atoms, 64 k-points, bands at 3 k-points): 91 s on 16 vCPUs (AMD EPYC).", "r²SCAN+rVV10 single point with independent-particle optics (12 atoms, 96 k-points, 24-point k-mesh for the optics, 129 bands, k·p interpolation between the k-points): 29 s on 4 vCPUs (AMD EPYC).", "r²SCAN+rVV10 single point with independent-particle optics (12 atoms, 96 k-points, 1 k-point for the optics, 31 empty bands): 22 s on 4 vCPUs (AMD EPYC).", "Together these used 28 vCPU-minutes."]}}